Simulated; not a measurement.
{"formula": "EuPt2Si2", "space_group": "P4/nmm", "property": "vacancy", "of": {"defect": "Si vacancy", "site": ["Si", "2b", 0.75, 0.25, 0.5], "charge": 0}, "method": {"name": "r²SCAN supercell, relaxed in a fixed cell", "program": "dft", "known_error": "In 25 pure metals the vacancy's energy was 0.3 eV from the measured one on average and up to 1.1 eV off; no alloy or metallic compound was checked, and of magnetic compounds only two oxides, whose O vacancies were 0.3 and 0.9 eV too high."}, "notes": ["It is in an antiferromagnetic supercell of 80 atoms that repeats every 12.0 Å.", "Without a U, a semilocal functional misjudges the 4f shell of Eu. So a vacancy that changes the number of 4f electrons may be 1 eV or more off, and in an oxide one that adds to them is probably too cheap.", "In the compound the chemical potential of Si is at most its element's, and wherever it is lower, the vacancy costs less by as much.", "An element's sites are numbered in the order in which the structure lists them.", "The values leave out spin–orbit coupling.", "The remaining notes are on the crystal's structure and ground state.", "r²SCAN puts Eu's filled 4f levels too high, which narrows the gap of a compound of divalent Eu or closes it, and its volume can be 5% too small. It also binds trivalent Eu too weakly, by about 0.6 eV for each Eu atom beyond its usual error, in our test against measurement.", "r²SCAN can choose the wrong magnetic order in a metal."], "caution": "The crystal's structure or ground state is in some doubt; see the notes after the results.", "values": {"formation_energy_with_its_atom_put_in_its_element_eV": 1.55, "the_same_with_no_atom_moved_eV": 1.66, "element_as": "Si (space group Fd-3m)", "change_of_net_moment_muB": 0.0}, "structure": {"origin_choice": 2, "cell": {"a": 4.241, "c": 9.887}, "sites": [["Eu", "2c", 0.25, 0.25, 0.2556], ["Pt", "2a", 0.75, 0.25, 0], ["Pt", "2c", 0.25, 0.25, 0.6232], ["Si", "2b", 0.75, 0.25, 0.5], ["Si", "2c", 0.25, 0.25, 0.8695]], "relaxed_in": "r²SCAN", "starting_structure": "a calculated one from the Open Quantum Materials Database"}, "ground_state": {"method": "r²SCAN", "program": "dft", "energy_above_hull_meV_per_atom": 0, "magnetic_order": "antiferromagnetic"}, "notes_on_the_results": {"notes": ["Of the sites that DFT relaxed, the cheapest is Si1.", "Relaxing moves the nearest atoms: 4 Pt by 0.03 Å outwards.", "A learned potential (PET-OMat) gave DFT its first guesses, and found no other low minimum by pushing the atoms around this vacancy. Also relaxed: Si2, 0.62 eV higher (its largest move is Pt's 0.40 Å). That comparison is only on the relaxation's coarser k-points.", "The remaining notes are on the crystal's structure and ground state.", "Spin–orbit coupling takes the ground state's density of states at the Fermi level from 0.68 to 0.96 per eV per atom. So large a change may come from a sharp peak, and is then unreliable."]}, "run_times": {"this_property": ["The learned potential PET-OMat, relaxations of a supercell with a vacancy (79 atoms, 2 defect positions): 41 s on 16 vCPUs (AMD EPYC).", "r²SCAN relaxation in a fixed cell, 4 runs (16 k-points, spin-polarised): from 1.8 min (79 atoms, 6 steps) to 2.3 min (79 atoms, 8 steps) on 16 vCPUs (AMD EPYC), summing to 8.3 min.", "r²SCAN single point, 5 runs (spin-polarised): from 11 s (20 atoms, 64 k-points) to 7.5 min (79 atoms, 5×5×5 k-mesh) on 16 vCPUs (AMD EPYC), summing to 10 min.", "Together these used 5.2 vCPU-hours.", "Its runs, timed or not, include those on the perfect crystal, but not any shared ones behind its element's energy."]}}